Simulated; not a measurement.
{"formula": "AuScTe2", "space_group": "P-42_1m", "property": "band gap", "method": {"name": "HSE06, without phonons or spin–orbit coupling, but for the values that name the coupling", "program": "dft"}, "notes": ["HSE06's band edges were sought on its k-mesh, at points where the ground state's bands lie at or near their edges, and where its own levels pointed to a narrower gap. So a place that symmetry doesn't fix is usually taken from those bands, and is only rough.", "The change that spin–orbit coupling makes to the gap is from HSE06 made self-consistent with it.", "In our tests on 16 gaps under 4 eV, HSE06 with the coupling was 0.2 eV narrower than measured on average, and it can be 1 eV narrower in an ionic crystal.", "Coordinates of k are in the reciprocal axes of the conventional cell.", "The remaining notes are on the crystal's structure and ground state.", "The ground state's two gaps alone don't show whether spin–orbit coupling has inverted the bands."], "caution": "Some of these results are doubtful; see the notes after them.", "structure": {"cell": {"a": 6.575, "c": 4.742}, "sites": [["Au", "2a", 0, 0, 0], ["Sc", "2c", 0, 0.5, 0.1677], ["Te", "4e", 0.1998, 0.6998, 0.6944]], "relaxed_in": "r²SCAN+rVV10", "starting_structure": "a calculated one from the Alexandria database"}, "values": {"band_gap_eV": 0.68, "gap_type": "indirect, but nearly direct", "valence_top_at": "Γ", "conduction_bottom_at": "near k = (0, 0, 0.04)", "least_direct_gap_eV": 0.7, "least_direct_gap_at": "Γ", "band_gap_with_spin_orbit_eV": 0.46, "least_direct_gap_with_spin_orbit_eV": 0.48}, "ground_state": {"method": "r²SCAN+rVV10", "program": "dft", "energy_above_hull_meV_per_atom": 61, "band_gap_eV": 0.32, "band_gap_with_spin_orbit_eV": 0.16, "magnetic_order": "none"}, "notes_on_the_results": {"notes": ["At their nearest, the two edges' k-points lie 0.06 Å⁻¹ apart.", "In so narrow a gap the coupling may have inverted the bands, which this calculation doesn't check."], "on_the_method": {"known_error": "In our tests on 27 semiconductors to which it gave under 1 eV, HSE06 missed the measured gap by 0.2 eV on average."}}, "run_times": {"this_property": ["HSE06 single point with band energies (8 atoms, 64 k-points, bands at 1 k-point): 34 s on 16 vCPUs (AMD EPYC).", "HSE06+SOC single point with band energies, 2 runs (8 atoms, 64 k-points, bands at 3 k-points): 3.5 to 3.6 min each on 32 vCPUs (AMD EPYC).", "Together these used 4.0 vCPU-hours."]}}